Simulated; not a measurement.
{"formula": "NiIrO4", "space_group": "Cmmm", "property": "magnetic moments under pressure", "method": {"name": "r²SCAN+U (U = 2.4 eV on Ni), from cells of slightly less and more volume with the shape and atoms relaxed, at 0 K", "program": "dft", "known_error": "In our tests of r²SCAN on three strongly magnetic metals, the net moment's fall with pressure was within 12% of the measured one in two of them, but three times too small in YFe₂, and in 29 crystals whose d ln m/d ln V was 1 or more, another meta-GGA found no magnetic order in half, and typically differed by a factor of two in the rest."}, "notes": ["The values leave out spin–orbit coupling.", "The remaining notes are on the crystal's structure and ground state.", "r²SCAN+U can choose the wrong magnetic order, or give one to a crystal that really has none."], "caution": "The crystal's structure or ground state is in some doubt; see the notes after the results.", "structure": {"cell": {"a": 6.234, "b": 6.464, "c": 3.083}, "sites": [["Ni", "2a", 0, 0, 0], ["Ir", "2c", 0.5, 0, 0.5], ["O", "4h", 0.205, 0, 0.5], ["O", "4i", 0, 0.3095, 0]], "relaxed_in": "r²SCAN+U (U = 2.4 eV on Ni)", "starting_structure": "a calculated one from the Open Quantum Materials Database"}, "values": {"log_moment_slope_with_log_volume": 1.24, "hydrostatic_bulk_modulus_GPa": 186}, "ground_state": {"method": "r²SCAN+U", "program": "dft", "energy_above_hull_meV_per_atom": 0, "magnetic_order": "antiferromagnetic"}, "notes_on_the_results": {"notes": ["With 2% less and more volume (steps of 0.02 in ln V), and the shape and atoms relaxed, in the same magnetic order, the pressure changes by +3.93 and −3.52 GPa, which is a bulk modulus of 186 GPa. Each 1% of volume changes a by 0.34%, b by 0.50% and c by 0.17%.", "The integral of the spin density's size, which is 0.41 μB per atom, changes by −2.54% when squeezed and by +2.41% when stretched, so d ln m/d ln V is 1.24.", "The remaining notes are on the crystal's structure and ground state.", "The crystal's relaxation began in space group P2/m with 6 atoms in the primitive cell, and ended within 0.03 Å of the higher symmetry of space group Cmmm.", "The crystal comes out as a metal with its U, which suits insulators: a U favours moments, and an order of charges or orbitals that would open a gap can be missed.", "Spin–orbit coupling takes the ground state's density of states at the Fermi level from 0.26 to 0.13 per eV per atom."]}, "run_times": {"this_property": ["r²SCAN+U relaxation in a fixed cell, 6 runs (12 atoms, 720 k-points, spin-polarised): from 21 s (2 steps) to 53 s (4 steps) on 16 vCPUs (AMD EPYC), summing to 3.0 min."]}}